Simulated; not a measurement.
{"formula": "KRhH2F8", "space_group": "P-1", "property": "effective masses", "method": {"name": "r²SCAN+rVV10 without spin–orbit coupling or phonons, as the bare bands' conductivity masses, averaged over each edge's carriers at 300 K", "program": "The DFT code and BoltzTraP2 26.3.1"}, "notes": ["A carrier's mass is the harmonic mean over directions.", "The distance to the next band is the least at one k-point, among the states within 0.1 eV of the edge.", "The moments are held in their order, which a real crystal may have lost at 300 K. Another order, even of nearly the same energy, can halve or double a heavy mass.", "Values are capped at 50 mₑ. A heavier mass is only rough, and the interpolation's noise can make it far too light.", "The remaining notes are on the crystal's structure and ground state.", "Without a U, the gap in r²SCAN+rVV10 of a compound with moments on an open d shell can be several times too narrow.", "r²SCAN+rVV10 can choose the wrong magnetic order, or give one to a crystal that really has none."], "caution": "Some of these results are doubtful; see the notes after them.", "structure": {"cell": {"a": 4.79, "b": 4.739, "c": 7.482, "alpha": 97.58, "beta": 90.32, "gamma": 110.29}, "sites": [["K", "1a", 0, 0, 0], ["Rh", "1b", 0, 0, 0.5], ["H", "2i", 0.43, 0.6629, 0.2001], ["F", "2i", 0.23, 0.7637, 0.4971], ["F", "2i", 0.2417, 0.2186, 0.331], ["F", "2i", 0.2388, 0.2616, 0.7011], ["F", "2i", 0.3059, 0.6491, 0.0976]], "relaxed_in": "r²SCAN+rVV10", "starting_structure": "a calculated one from the Alexandria database"}, "values": {"electron_mass_mₑ": "over 50", "electron_masses_by_direction_mₑ": {"along [1−10]": 50, "at 2° from [110]": "over 50", "at 2° from the normal to the ab plane": "over 50"}, "electron_mass_within_layers_mₑ": "over 50", "electron_density_of_states_mass_mₑ": 25, "effective_density_of_conduction_states_at_300_K_per_cm3": 3.1e+21, "distance_to_the_next_conduction_band_of_its_spin_eV": 0.13, "hole_mass_mₑ": 11, "hole_masses_by_direction_mₑ": {"along [110]": 3.7, "at 2° from the normal to the ab plane": "over 50", "at 2° from [1−10]": "over 50"}, "hole_mass_within_layers_mₑ": 22, "hole_density_of_states_mass_mₑ": 14, "effective_density_of_valence_states_at_300_K_per_cm3": 1.3e+21, "distance_to_the_next_valence_band_of_its_spin_eV": 0.47}, "ground_state": {"method": "r²SCAN+rVV10", "program": "dft", "energy_above_hull_meV_per_atom": 37, "magnetic_order": "antiferromagnetic"}, "notes_on_the_results": {"notes": ["Electrons: 49.7 mₑ along [1−10], 170 at 2° from [110] and 3400 at 2° from the normal to the ab plane, with a harmonic mean of 110. Within the layers the mass runs from 65 mₑ at 2° from b to 3400 at 4° from the normal to the ab plane, with a harmonic mean of 130. Their density-of-states mass, with all bands and valleys, is 24.6 mₑ. At the edge's own wavevector, the next band of its spin lies 0.14 eV higher. Among the states within 0.1 eV of the edge, that vertical distance falls to about 0.13 eV.", "Holes: 3.68 mₑ along [110], 830 at 2° from the normal to the ab plane and 3500 at 2° from [1−10], with a harmonic mean of 11.0. Within the layers the mass runs from 11.4 mₑ at 5° from b to 840 at 6° from the normal to the ab plane, with a harmonic mean of 22.5, or 18.6 with the heavier counted as 50. Their density-of-states mass, with all bands and valleys, is 13.9 mₑ. At the edge's own wavevector, the next band of its spin lies 0.48 eV lower. Among the states within 0.1 eV of the edge, that vertical distance falls to about 0.47 eV.", "The gap of these bands, 0.40 eV, is well under HSE06's, 2.14, so their edges may be other states than the real ones, or have other shapes.", "The magnetic cell is twice as large as the crystal's primitive cell. That folds the bands, so the next band can be the same one, brought from another wavevector.", "The remaining notes are on the crystal's structure and ground state.", "The ground state leaves out spin–orbit coupling, which is strong on Rh, and can change or remove the moments, and with them the order and any gap."], "on_the_method": {"known_error": "We have no test on magnets or on bands as narrow as its electrons' and holes', whose masses depend strongly on the functional, and whose real carriers often hop as small polarons."}}, "run_times": {"this_property": ["r²SCAN+rVV10 single point with band energies, 4 runs (24 atoms, 147 k-points, spin-polarised): from 44 s (bands at 320 k-points) to 1.8 min (bands at 303 k-points) on 16 vCPUs, summing to 4.8 min.", "BoltzTraP2, band interpolation and Boltzmann transport (24 atoms, 8 bands, 354 irreducible k-points): 5 s on 4 vCPUs (AMD EPYC).", "Together these used 77 vCPU-minutes."]}}